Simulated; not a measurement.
{"material": "amorphous B₀.₈Ba₀.₂O₁.₄ on monolayer WSe₂", "family": "amorphous insulators on monolayer channels", "design": {"channel": "WSe2", "host": "B", "guest": "Ba", "share": 0.2, "nitrogen": 0}, "what": "one cell of amorphous B₀.₈Ba₀.₂O₁.₄", "formula": "Ba10B40O70", "method": "Quenched from the melt with the learned potential PET-MAD, which also gave the vibrations, and relaxed with its cell in r²SCAN (our DFT code). The gap with vibrations is from one snapshot, so its difference from the gap at rest is noisy. A gap is at Γ. It passes over one filled level for every 20 anions, and up to as many empty ones that are spread over fewer than ten atoms. The optical permittivity is from r²SCAN in VASP.", "check_against_measurements": {"summary": "This method failed its check, against 20 barriers for holes by photoemission on MoS₂ and WS₂ of one or more layers. A change of insulator was 1.31 eV off (root mean square), where 0.5 was allowed and predicting no change gives 1.28. The values were 1.0 eV off, and the worst, one each of TiO₂ and ZnO, 2.5 eV. Three changes of channel on silica were 0.95 eV off, against 0.57. Six conduction edges by internal photoemission were from 0.4 eV too low to 1.4 eV too high. These figures are from before hydrogen was tethered to the anions in the melt. The channel's gap, which the barrier for electrons subtracts, is unchecked, as are the density, the permittivity and the bonds.", "properties": {}}, "caveats": ["By our own rule, a cell is partly crystallised if its cations' strongest Bragg peak is over half a perfect crystal's. Glassy ones have 0.15 to 0.4 of it, and some lie between.", "The hybrid's gaps of these glasses can miss those of real films by about 2 eV either way. Silica's is 9.9 eV against a measured 8.9 (Afanas'ev and Stesmans, 2000)."], "quench_ps": 14.7, "partly_crystallised": false, "density_g_cm3": 2.771, "optical_permittivity_zz": 2.335, "gap_ev": {"r2scan": 4.898, "hse06": 5.975, "dielectric_dependent_pbe0": 8.45, "dielectric_dependent_pbe0_with_vibrations": 8.027}, "cations": {"B": {"anions_around": 2.95, "median_bond_angstrom": 1.378}, "Ba": {"anions_around": 7.5, "median_bond_angstrom": 2.817}}, "largest_force_left_ev_angstrom": 0.392, "structure_from_learned_potential": {"lattice_angstrom": [[12.223, 0.0, 0.0], [0.0, 12.223, 0.0], [0.0, 0.0, 12.223]], "sites_fractional": [["O", 0.2806, 0.0535, 0.4835], ["O", 0.1757, 0.3143, 0.9913], ["O", 0.9083, 0.1257, 0.9869], ["O", 0.3558, 0.4092, 0.8139], ["B", 0.2051, 0.4131, 0.9942], ["O", 0.1382, 0.5686, 0.671], ["B", 0.7259, 0.0409, 0.4653], ["O", 0.2696, 0.0509, 0.2861], ["B", 0.6378, 0.3257, 0.7876], ["O", 0.4412, 0.6124, 0.7094], ["O", 0.5165, 0.3308, 0.0378], ["O", 0.2324, 0.5117, 0.0053], ["B", 0.6766, 0.785, 0.2365], ["O", 0.4309, 0.2443, 0.8883], ["B", 0.8733, 0.9386, 0.541], ["O", 0.9357, 0.9343, 0.8252], ["B", 0.6374, 0.2805, 0.2666], ["B", 0.301, 0.0167, 0.7717], ["B", 0.9894, 0.4416, 0.1676], ["B", 0.0725, 0.5519, 0.5935], ["Ba", 0.9744, 0.6835, 0.3637], ["Ba", 0.4949, 0.0449, 0.3072], ["B", 0.2429, 0.1936, 0.6783], ["B", 0.9203, 0.0751, 0.2771], ["O", 0.2613, 0.7693, 0.9281], ["B", 0.815, 0.2233, 0.63], ["Ba", 0.2045, 0.8725, 0.1266], ["O", 0.3307, 0.0134, 0.0299], ["B", 0.3095, 0.8436, 0.8667], ["O", 0.7663, 0.9076, 0.72], ["O", 0.994, 0.131, 0.3225], ["B", 0.6954, 0.1444, 0.7875], ["O", 0.7865, 0.6622, 0.9873], ["O", 0.6371, 0.1806, 0.2254], ["Ba", 0.7095, 0.0701, 0.0637], ["O", 0.989, 0.5558, 0.1782], ["B", 0.1959, 0.824, 0.4745], ["B", 0.3655, 0.61, 0.352], ["O", 0.0122, 0.5229, 0.515], ["O", 0.4303, 0.4558, 0.1588], ["O", 0.7788, 0.2706, 0.5299], ["O", 0.1076, 0.765, 0.4929], ["B", 0.5231, 0.8587, 0.1253], ["B", 0.7069, 0.2383, 0.4523], ["O", 0.5774, 0.902, 0.752], ["O", 0.9071, 0.668, 0.8313], ["O", 0.4779, 0.761, 0.5721], ["O", 0.7019, 0.5167, 0.8829], ["O", 0.3706, 0.6438, 0.4565], ["O", 0.6608, 0.6845, 0.1939], ["O", 0.5348, 0.3598, 0.7667], ["B", 0.6771, 0.9483, 0.7684], ["Ba", 0.4113, 0.5994, 0.9306], ["O", 0.3322, 0.1979, 0.6047], ["O", 0.9175, 0.2382, 0.6574], ["O", 0.2159, 0.2936, 0.4088], ["O", 0.9827, 0.6602, 0.0071], ["O", 0.9337, 0.9222, 0.6306], ["O", 0.3536, 0.3199, 0.2701], ["Ba", 0.0081, 0.306, 0.4615], ["B", 0.7231, 0.563, 0.9915], ["B", 0.3755, 0.4294, 0.2528], ["Ba", 0.026, 0.2501, 0.834], ["O", 0.2943, 0.8097, 0.5299], ["B", 0.8888, 0.663, 0.9377], ["O", 0.7817, 0.4806, 0.0583], ["B", 0.0054, 0.6534, 0.117], ["O", 0.6861, 0.9469, 0.417], ["O", 0.4204, 0.8356, 0.8367], ["O", 0.6559, 0.2295, 0.8485], ["O", 0.8243, 0.0389, 0.5179], ["O", 0.2365, 0.1049, 0.7487], ["O", 0.4831, 0.1399, 0.0435], ["O", 0.8448, 0.0216, 0.2324], ["Ba", 0.0721, 0.7669, 0.7879], ["O", 0.2494, 0.9282, 0.8175], ["B", 0.7676, 0.4398, 0.8432], ["B", 0.4737, 0.237, 0.9895], ["B", 0.6028, 0.6762, 0.0971], ["B", 0.3888, 0.7625, 0.4853], ["O", 0.6815, 0.0427, 0.8336], ["O", 0.738, 0.1585, 0.6862], ["O", 0.6116, 0.5853, 0.0356], ["B", 0.8802, 0.9262, 0.736], ["B", 0.415, 0.7858, 0.2869], ["O", 0.6823, 0.3066, 0.3696], ["B", 0.4343, 0.0333, 0.0392], ["O", 0.0453, 0.7377, 0.1747], ["B", 0.9842, 0.0715, 0.0313], ["O", 0.0231, 0.377, 0.2481], ["O", 0.3767, 0.6816, 0.2653], ["O", 0.6635, 0.1319, 0.4531], ["B", 0.3147, 0.277, 0.3704], ["B", 0.7618, 0.8654, 0.3997], ["O", 0.3898, 0.2066, 0.4222], ["B", 0.4366, 0.3394, 0.825], ["O", 0.4341, 0.8216, 0.39], ["O", 0.9575, 0.3966, 0.0653], ["Ba", 0.1553, 0.2127, 0.1857], ["O", 0.7293, 0.3806, 0.7531], ["O", 0.4276, 0.8566, 0.201], ["Ba", 0.3125, 0.4412, 0.6176], ["O", 0.3458, 0.5007, 0.3334], ["B", 0.4626, 0.6873, 0.6456], ["O", 0.519, 0.9572, 0.061], ["O", 0.5895, 0.371, 0.2183], ["O", 0.6239, 0.8751, 0.1982], ["B", 0.3306, 0.1507, 0.5042], ["O", 0.853, 0.8565, 0.4651], ["B", 0.4707, 0.9187, 0.7805], ["B", 0.8663, 0.4302, 0.0103], ["O", 0.4128, 0.0112, 0.7519], ["O", 0.0655, 0.0334, 0.0803], ["O", 0.1962, 0.9041, 0.3889], ["B", 0.5162, 0.3827, 0.1364], ["O", 0.5327, 0.7578, 0.0655], ["O", 0.8619, 0.404, 0.897], ["O", 0.1715, 0.2748, 0.6775], ["O", 0.7505, 0.788, 0.3224], ["B", 0.248, 0.0045, 0.3823]]}, "structure_after_r2scan": {"lattice_angstrom": [[12.104, 0.405, -0.059], [0.405, 11.363, 0.677], [-0.059, 0.677, 12.801]], "sites_fractional": [["O", 0.2516, 0.0382, 0.485], ["O", 0.1404, 0.3299, 0.9642], ["O", 0.9453, 0.104, 0.9644], ["O", 0.4071, 0.4145, 0.7913], ["B", 0.1728, 0.431, 0.9355], ["O", 0.0825, 0.5888, 0.697], ["B", 0.7292, 0.0142, 0.4347], ["O", 0.2737, 0.0482, 0.295], ["B", 0.7035, 0.3342, 0.7822], ["O", 0.4462, 0.6566, 0.7266], ["O", 0.4851, 0.3693, 0.0323], ["O", 0.2035, 0.5334, 0.9091], ["B", 0.6794, 0.7526, 0.2372], ["O", 0.5108, 0.2536, 0.8923], ["B", 0.8561, 0.8811, 0.5366], ["O", 0.8813, 0.9021, 0.8087], ["B", 0.6724, 0.2722, 0.2116], ["B", 0.2627, 0.0368, 0.7869], ["B", 0.9762, 0.4919, 0.1964], ["B", 0.0292, 0.5612, 0.6197], ["Ba", 0.0157, 0.6735, 0.3596], ["Ba", 0.4992, 0.0842, 0.2738], ["B", 0.2132, 0.2184, 0.6652], ["B", 0.9363, 0.0777, 0.2742], ["O", 0.2413, 0.7746, 0.9683], ["B", 0.8058, 0.2076, 0.5873], ["Ba", 0.2262, 0.8793, 0.1487], ["O", 0.337, 0.0092, 0.0133], ["B", 0.2823, 0.8556, 0.9009], ["O", 0.7201, 0.8776, 0.7009], ["O", 0.9923, 0.1532, 0.3125], ["B", 0.7026, 0.1346, 0.7416], ["O", 0.7377, 0.6664, 0.023], ["O", 0.6832, 0.18, 0.1582], ["Ba", 0.7603, 0.013, 0.0483], ["O", 0.9368, 0.6076, 0.1655], ["B", 0.2406, 0.7804, 0.4675], ["B", 0.3991, 0.6053, 0.3654], ["O", 0.9833, 0.5282, 0.5404], ["O", 0.4195, 0.4782, 0.1693], ["O", 0.7913, 0.255, 0.4801], ["O", 0.1865, 0.6819, 0.4771], ["B", 0.5358, 0.8643, 0.1244], ["B", 0.7351, 0.2258, 0.3957], ["O", 0.5354, 0.8915, 0.7535], ["O", 0.8958, 0.6259, 0.9177], ["O", 0.5304, 0.7545, 0.5645], ["O", 0.6939, 0.5038, 0.9259], ["O", 0.4378, 0.6249, 0.4602], ["O", 0.6305, 0.6523, 0.2202], ["O", 0.5979, 0.3719, 0.7558], ["B", 0.6368, 0.9368, 0.7464], ["Ba", 0.4131, 0.5979, 0.9274], ["O", 0.2933, 0.187, 0.5953], ["O", 0.9005, 0.2224, 0.6334], ["O", 0.2086, 0.2879, 0.3888], ["O", 0.9003, 0.7723, 0.038], ["O", 0.8976, 0.8475, 0.6331], ["O", 0.3635, 0.3142, 0.2781], ["Ba", 0.014, 0.3114, 0.4666], ["B", 0.7, 0.5464, 0.0283], ["B", 0.3852, 0.4321, 0.2652], ["Ba", 0.9915, 0.2684, 0.8046], ["O", 0.3381, 0.7893, 0.5236], ["B", 0.8429, 0.6842, 0.9876], ["O", 0.7718, 0.4656, 0.0998], ["B", 0.964, 0.722, 0.1247], ["O", 0.6932, 0.9212, 0.3871], ["O", 0.3911, 0.8387, 0.8641], ["O", 0.7373, 0.2155, 0.8046], ["O", 0.8148, 0.9964, 0.5056], ["O", 0.1975, 0.137, 0.7539], ["O", 0.4473, 0.1658, 0.0561], ["O", 0.8803, 0.0027, 0.2372], ["Ba", 0.049, 0.745, 0.8501], ["O", 0.2137, 0.9465, 0.8445], ["B", 0.7851, 0.4456, 0.8937], ["B", 0.4818, 0.2607, 0.9935], ["B", 0.579, 0.6565, 0.1223], ["B", 0.4423, 0.751, 0.4826], ["O", 0.6515, 0.0407, 0.7893], ["O", 0.716, 0.1533, 0.6356], ["O", 0.5853, 0.556, 0.0707], ["B", 0.835, 0.8813, 0.7219], ["B", 0.4397, 0.7986, 0.2946], ["O", 0.7373, 0.2892, 0.3014], ["B", 0.433, 0.0459, 0.0341], ["O", 0.0448, 0.7735, 0.1683], ["B", 0.0207, 0.0862, 0.0331], ["O", 0.0287, 0.4572, 0.287], ["O", 0.3862, 0.6963, 0.2836], ["O", 0.6767, 0.1222, 0.4048], ["B", 0.3139, 0.2652, 0.3715], ["B", 0.7666, 0.824, 0.3863], ["O", 0.3826, 0.1832, 0.4348], ["B", 0.5001, 0.3489, 0.8115], ["O", 0.4735, 0.8254, 0.3886], ["O", 0.962, 0.4087, 0.1235], ["Ba", 0.1464, 0.2596, 0.1903], ["O", 0.7864, 0.4101, 0.793], ["O", 0.4506, 0.8775, 0.2074], ["Ba", 0.2943, 0.5103, 0.6284], ["O", 0.3704, 0.4937, 0.35], ["B", 0.4942, 0.711, 0.6533], ["O", 0.5322, 0.9741, 0.0564], ["O", 0.5799, 0.3536, 0.2034], ["O", 0.647, 0.8574, 0.18], ["B", 0.3057, 0.1338, 0.5068], ["O", 0.8509, 0.8026, 0.4609], ["B", 0.4343, 0.9213, 0.7937], ["B", 0.8675, 0.4233, 0.061], ["O", 0.373, 0.0245, 0.7605], ["O", 0.0937, 0.0728, 0.104], ["O", 0.2065, 0.8776, 0.3929], ["B", 0.5065, 0.4067, 0.1291], ["O", 0.5214, 0.7562, 0.0775], ["O", 0.871, 0.3913, 0.9594], ["O", 0.152, 0.3205, 0.6517], ["O", 0.7599, 0.7449, 0.3159], ["B", 0.2471, 0.9919, 0.3872]]}, "run_times": ["r²SCAN and HSE06 on the channel in our DFT code, 2 runs (3 to 12 atoms): 24 to 45 s each on 16 vCPUs (AMD EPYC, Intel Xeon).", "melt, quench and vibrations of the glass with PET-MAD, 6 runs (120 atoms): 1,248 to 2,331 s each on 4 vCPUs (AMD EPYC, Intel Xeon).", "r²SCAN relaxation of the glass in our DFT code, 6 runs (120 atoms): 449 to 1,392 s each on 16 vCPUs (AMD EPYC, Intel Xeon).", "levels of the glass in our DFT code, once with HSE06 and twice with dielectric-dependent PBE0, 6 runs (120 atoms): 232 to 1,377 s each on 16 vCPUs (AMD EPYC, Intel Xeon).", "melt and quench of the film with PET-MAD, 16 runs (156 atoms): 1,257 to 3,129 s each on 4 vCPUs (AMD EPYC, Intel Xeon).", "relaxation of the sheet on the film with PET-MAD and D3, 16 runs (192 atoms): 306 to 1,503 s each on 4 vCPUs (AMD EPYC, Intel Xeon).", "r²SCAN+rVV10 relaxation of the stack in our DFT code, 16 runs (192 atoms): 70 to 248 s each on 16 vCPUs (AMD EPYC, Intel Xeon)."]}